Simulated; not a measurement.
{"formula": "Rb2SrBr4", "space_group": "Pbam", "property": "band gap", "method": {"name": "HSE06, without phonons or spin–orbit coupling, but for the values that name the coupling", "program": "dft"}, "notes": ["The change that spin–orbit coupling makes to the gap is from HSE06 made self-consistent with it."], "values": {"band_gap_eV": 5.46, "gap_type": "direct", "valence_top_at": "Γ", "conduction_bottom_at": "Γ", "least_direct_gap_eV": 5.46, "band_gap_with_spin_orbit_eV": 5.33, "least_direct_gap_with_spin_orbit_eV": 5.33}, "structure": {"cell": {"a": 8.459, "b": 13.444, "c": 4.723}, "sites": [["Rb", "4g", 0.0806, 0.3194, 0], ["Sr", "2b", 0, 0, 0.5], ["Br", "4g", 0.2225, 0.052, 0], ["Br", "4h", 0.138, 0.7951, 0.5]], "relaxed_in": "r²SCAN+rVV10", "starting_structure": "a calculated one from the Alexandria database"}, "ground_state": {"method": "r²SCAN+rVV10", "program": "dft", "energy_above_hull_meV_per_atom": 12, "band_gap_eV": 4.79, "magnetic_order": "none"}, "notes_on_the_results": {"on_the_method": {"known_error": "In our tests on ten ionic halides to which it gave 4 to 6 eV, HSE06 was 1.1 to 2.6 eV narrower than the measured band gap."}}, "run_times": {"this_property": ["HSE06 single point with band energies, 2 runs (14 atoms): 18 s (8 k-points, bands at 5 k-points) and 20 s (18 k-points, bands at 7 k-points) on 16 vCPUs (Intel Xeon).", "r²SCAN+SOC single point with band energies (14 atoms, 12 k-points, with a search for the band edges over many further k-points): 20 s on 16 vCPUs (Intel Xeon).", "HSE06+SOC single point (14 atoms, 8 k-points): 45 s on 16 vCPUs (Intel Xeon).", "r²SCAN single point, 2 runs (14 atoms): 16 s (24 k-points) and 22 s (72 k-points) on 4 vCPUs (Intel Xeon).", "r²SCAN single point with band energies (14 atoms, 24 k-points, bands at 86 k-points): 11 s on 16 vCPUs (AMD EPYC).", "r²SCAN single point with band energies (14 atoms, 24 k-points, bands at 19 k-points): 26 s on 4 vCPUs (Intel Xeon).", "Together these used 35 vCPU-minutes."]}}